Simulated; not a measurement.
{"formula": "Mg2SeS", "space_group": "P3m1", "property": "point defect", "of": {"defect": "F on S's site"}, "method": {"name": "r²SCAN supercell at one k-point, searched from several starting structures in PBEsol, corrected for its size, and set against HSE06's band edges", "program": "VASP 6.6.1, with our DFT code for the band edges and the permittivity, and pydefect 0.10.1 for the correction"}, "notes": ["Charges from +1 to −1 were calculated, in a supercell of 48 atoms whose images lie 10.6 Å apart. There, at one mean-value k-point, away from Γ, VASP relaxed twelve defect structures with PBEsol, and then, with r²SCAN, the best at each charge that the defect held. A relaxation stops, often at its first step in the second functional, once it is predicted to gain under 4 meV more in the first or 8 meV in the second, and that gain is counted. One that runs out of steps may have up to 50 meV left. The size correction (after Kumagai and Oba) uses a static permittivity of 6.4 to 7.0 by axis.", "Aligned by the mean electrostatic potential, HSE06's valence-band top lies 0.37 eV below r²SCAN's, and its conduction-band bottom 0.04 eV below r²SCAN's, whose gap is 3.52 eV with the supercell's settings. Unless it is said below, a deep level stays put while those edges move, so its depth changes by that edge's shift.", "The remaining notes are on the crystal's structure and ground state.", "The gap in r²SCAN is typically 20 to 30% too narrow, by our tests."], "caution": "Some of these results are doubtful; see the notes after them.", "structure": {"cell": {"a": 4.123, "c": 6.64}, "sites": [["Mg", "1a", 0, 0, 0], ["Mg", "1b", "1/3", "2/3", 0.4769], ["Se", "1a", 0, 0, 0.6111], ["S", "1b", "1/3", "2/3", 0.1073]], "relaxed_in": "r²SCAN", "starting_structure": "a calculated one from the Open Quantum Materials Database"}, "values": {"host_band_gap_eV": 3.86, "stable_charges": [1, 0, -1], "transition_levels": [{"charges": "+1/0", "above_valence_band_eV": 3.02, "below_conduction_band_eV": 0.83}, {"charges": "0/-1", "above_valence_band_eV": 3.39, "below_conduction_band_eV": 0.46}], "formation_energy_with_fermi_level_at_valence_band_top_eV": {"+1": -1.15, "0": 1.87, "-1": 5.27}, "formation_energy_with_fermi_level_in_mid_gap_eV": 0.78, "growth_for_these_energies": {"favours_the_defect": "most", "chemical_potentials_from_elements_at_0_K_eV": {"F": -5.75, "S": -3.35}, "in_equilibrium_with": ["the phases into which the crystal would decompose, in its place", "elemental Mg", "solid MgS from the Materials Project", "solid MgF₂ from the Materials Project"]}, "unpaired_electrons": {"+1": 0, "0": 1, "-1": 0}, "capture_of_a_carrier": {"charge_before": 0, "captures": "hole", "zero_phonon_line_eV": 3.02, "relaxation_energy_eV": 1.08, "mean_phonon_energy_meV": null, "huang_rhys_factor": null, "classical_barrier_to_nonradiative_capture_eV": null, "emission_peak_if_radiative_eV": 1.94, "emission_width_at_300_K_eV": 0.59}}, "ground_state": {"method": "r²SCAN", "program": "our DFT code", "energy_above_hull_meV_per_atom": 21, "magnetic_order": "none"}, "notes_on_the_results": {"notes": ["At a charge of +1, it has 3 Mg at 2.15 to 2.21 Å, where S had 4 Mg at 2.45 to 2.48 Å (of which 1 Mg is now 4.32 Å away), and lies 0.5 Å off the site, and one Mg atom has moved 1.4 Å away from the defect's site. At a charge of 0, with one unpaired electron and 44% of the atoms' spin on one Mg, one F and one Se, it has 3 Mg at 2.08 to 2.10 Å, where S had 4 Mg at 2.45 to 2.48 Å (of which 1 Mg is now 3.58 Å away), and lies 1.0 Å off the site. At a charge of −1, it has 3 Mg at 2.02 to 2.14 Å, where S had 4 Mg at 2.45 to 2.48 Å (of which 1 Mg is now 3.59 Å away), and lies 1.3 Å off the site.", "These energies put the crystal 21 meV per atom above its competing phases of other formulas, which is within the functional's error, so it is taken as level with them, which narrows the chemical potentials' range or fixes them.", "At a charge of 0 the defect can capture a hole from the valence-band top, which frees 3.02 eV. The atoms then rearrange, by 12.2 amu^½ Å in mass-weighted distance, and give 1.08 eV to phonons, so the emission peaks at 1.94 eV. Of that relaxation, 0.28 eV is the correction for the cell's size, mostly for the ions' polarisation beyond it. The motion and its forces are only those within the cell. An atom moves by 1.5 Å or more, so that distance is too long if a like site lies nearer. By the forces that set off that motion, the phonons' mean energy is 32 meV, and so the Huang–Rhys factor is 34. That makes the band 0.44 eV wide at half its height in the cold, and 0.59 eV at 300 K. The two states' parabolas cross 0.88 eV up, which is the classical barrier to capture without light. Any error in HSE06's gap passes into these energies. One pair of parabolas doesn't describe so long a move, so the phonons' energy, the Huang–Rhys factor and the barrier can't be trusted. In our tests in GaN, this method's emission peaks were 0.15 to 0.9 eV too low.", "F₂ is taken as no richer than at 1000 K and 1 bar, and all else is at 0 K. With the Fermi level less than 1.15 eV above the valence-band top its energy is below zero, so it would form until it had pushed the Fermi level back.", "Only the nearest neighbours are listed, so longer bonds may be left out. HSE06 often makes so wide a gap too narrow, by a few tenths of an eV or, in the widest, by over 2 eV, so levels may lie further from one edge or both than is given, and one just inside the true gap may be missed. The edges' error also passes into the formation energies of charged states, and of those with a shallow or localised carrier."], "on_the_method": {"known_error": "Twenty donors' levels were 0.15 eV from measured ones on average, but the seven deeper than 0.1 eV were 0.4 off and the worst 1.4; formation energies were 0.5 eV off for Schottky and Frenkel pairs, nearly all in halides, and a like calculation of neutral oxygen vacancies was 0.8 eV off."}}, "run_times": {"this_property": ["Our DFT code, r²SCAN single point (4 atoms, 144 k-points): 3 s on 4 vCPUs (AMD EPYC).", "Our DFT code, HSE06 single point with band energies (4 atoms, 75 k-points, bands at 1 k-point): 10 s on 16 vCPUs (AMD EPYC).", "Our DFT code, r²SCAN single point with band energies (4 atoms, 240 k-points, bands at 4 k-points): 6 s on 4 vCPUs (AMD EPYC).", "Our DFT code, r²SCAN DFPT Γ-point phonons, permittivity and Born charges with their ground state (4 atoms, 144 k-points, further k-points of its own for the field's response): 18 s on 4 vCPUs (AMD EPYC).", "pydefect, finite-size charge corrections, 12 runs: 2 to 3 s each on 4 vCPUs (AMD EPYC), summing to 30 s.", "Its runs, timed or not, include those on the perfect crystal, and any on an element, but not those behind its hull of competing phases."]}}